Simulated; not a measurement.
{"step": "CHCCHC* → CHCCH* + C*", "face": "Rh(100)", "about": "Part of a network of reactions for the thermal atomic layer deposition of Rh on itself. The slab was cut from the crystal at rev-vdW-DF2's lattice (a = 3.811 Å), and is 7.6 Å thick, with its lowest 60% of atoms held. In rev-vdW-DF2 its surface energy is 14% above that of the lowest face that was tried, (111). In rev-vdW-DF2's tests of this slab with Cl, CO and an adatom, a finer k-mesh than the energies' moved an energy of adsorption by up to 0.01 eV (0.6%), a wider cell (where the site was the same) by 0.007 eV (0.4%), and more held layers by 0.02 eV (1.1%), where the percentages are of those energies' mean size.", "method": "Plane-wave PAW DFT in our DFT code. rev-vdW-DF2 made the structures and vibrations, from starts that learned potentials proposed, and r²SCAN+rVV10, optB88-vdW and RPBE are single points on those structures. optB88-vdW is close kin to rev-vdW-DF2, so their agreement shows little, and RPBE has no dispersion, so it binds large fragments too weakly. A star marks what is adsorbed. Each fragment is alone in its cell on a clean face, where a film that grows is crowded and rough. Energies are electronic, with no zero-point energy unless they say so. The slab is Rh80, with its lowest 48 atoms held, in a cell of 1.16 nm² by 22.5 Å, with a dipole correction. Its k-mesh is 2×2 shifted for structures and 3×3 for energies, which are extrapolated from a Gaussian smearing of 0.2 eV. Each energy had a search for lower electronic states. rev-vdW-DF2's also tested for a magnet, and the other methods have spin only where it found one. Wavenumbers are with the slab held still, so by the reduced mass the stretch of a bond to one of its atoms is too low, by up to about half where that atom is much the lighter. Reactants and products are each at their lowest found, and apart, from runs that aren't among those timed here. Atoms count as bonded within 1.22 times the sum of their covalent radii plus 0.1 Å, and hollows of different stacking aren't told apart.", "search": "The learned potential PET-MAD began 18 scans and 40 guesses with the bonds half made, and refined the lowest, which it also tried at 24 other places. Another learned potential climbed from 32 copies of the lowest tops. DFT tried 1 of the lowest paths, and a lower one may exist. Moves between sites and conformers are taken to be faster than the step. One calculator jumped between all these structures, which is the likely cause of any warning on its trajectory's energy.", "known_errors": ["Against 15 barriers of small molecules on Ru, Rh, Ir and NiAl, derived from measurements (three are those of functionals that match molecular beams, one of them RPBE), the mean absolute error was 0.41 eV (46% of the mean size) in rev-vdW-DF2, 0.50 (55%) in r²SCAN+rVV10, 0.35 (39%) in optB88-vdW and 0.16 (18%) in RPBE. On average rev-vdW-DF2 put the 7 from the gas 0.56 eV (77%) too low, the 5 splittings on the surface 0.29 eV (31%) too low and the 3 recombinations 0.28 eV (22%) too high. In rev-vdW-DF2, 29 differences between them of over 0.2 eV (0.87 on average) were 58% off, and 86% had the right sign. So rev-vdW-DF2 missed our pass mark (0.2 eV and 25%, with differences under 50% off and 85% right in sign). RPBE met it. Trends between faces are barely tested. No measured case had a halogen, a precursor or a large ligand, or was on Mo or a silicide.", "A random 162 steps were searched again on PET-MAD alone, about three times as hard and from another seed. In rev-vdW-DF2 its top was over 0.1 eV lower (about 14% of a typical barrier) in 24, and that much higher in 11. Only 10 of the lower ones were converged saddles that lead to the products, and those were at most 0.5 eV lower.", "As a test of the program alone, VASP made r²SCAN+rVV10 single points on the same structures for 1099 steps of smaller fragments without spin. Its barriers differed from our DFT code's by a mean 0.004 eV (0.6% of their mean size), and by at most 0.03."], "outcome": "The top is a saddle that was converged on DFT's forces, with a negative curvature along its mode. DFT relaxations from its two sides gave the structures before and after it. Those could stop at 0.05 eV/Å, so either may be a shelf and no true minimum.", "top_above_the_reactants_eV": {"rev-vdW-DF2": 0.83, "r²SCAN+rVV10": 0.79, "optB88-vdW": 0.9, "RPBE": 0.9, "range": "0.11 eV, 13% of their mean size (0.11 eV without RPBE)"}, "reaction_energy_eV": {"rev-vdW-DF2": -0.34, "r²SCAN+rVV10": -0.46, "optB88-vdW": -0.3, "RPBE": -0.29, "range": "0.17 eV, 49% of their mean size (0.16 eV without RPBE)", "signs": "agree"}, "rates": {"about": "By transition-state theory, at kT/h over the highest in free energy of the top and the two sides, with no tunnelling, diffusion or count of equivalent paths. Where two fragments meet, a constant is per site, and is to be multiplied by both coverages. The adsorbate's atoms vibrate harmonically on a rigid slab, with imaginary modes and those under 50 cm⁻¹ raised to that, which understates the entropy of what is loosely bound.", "°C": [200, 300, 400], "forward": {"rev-vdW-DF2_zero_point_change_to_the_top_eV": -0.06, "rev-vdW-DF2_prefactor_over_the_top_at_300_°C_per_s": "1.1e+13", "log10_rate_constant_per_s": {"rev-vdW-DF2": [4.8, 6.3, 7.3], "r²SCAN+rVV10": [5.1, 6.6, 7.6], "optB88-vdW": [4.0, 5.6, 6.8], "RPBE": [4.0, 5.6, 6.8], "range": [1.1, 1.0, 0.8], "range_without_RPBE": [1.1, 1.0, 0.8]}}, "backward": {"rev-vdW-DF2_zero_point_change_to_the_top_eV": -0.01, "rev-vdW-DF2_prefactor_over_the_top_at_300_°C_per_s": "5.2e+12", "log10_rate_constant_per_s": {"rev-vdW-DF2": [0.4, 2.6, 4.1], "r²SCAN+rVV10": [-0.6, 1.7, 3.4], "optB88-vdW": [0.0, 2.2, 3.8], "RPBE": [0.1, 2.3, 3.9], "range": [1.0, 0.9, 0.7], "range_without_RPBE": [1.0, 0.9, 0.7]}}}, "in_rev-vdW-DF2": {"apart": {"CHCCHC*": "C to 4 Rh; C to 1 Rh; C to 2 Rh (×2)", "CHCCH*": "C to 2 Rh (×3)", "C*": "C to 5 Rh"}, "along_the_path": {"before": {"eV_against_the_top_on_the_structures_mesh": -0.64, "parting_C1–C2_Å": 1.45, "bonded": "C to 4 Rh; C to 2 Rh (×3)"}, "top": {"eV_against_the_top_on_the_structures_mesh": 0.0, "parting_C1–C2_Å": 1.89, "bonded": "C to 5 Rh; C to 2 Rh (×3)"}, "after": {"eV_against_the_top_on_the_structures_mesh": -0.63, "parting_C1–C2_Å": 2.58, "bonded": "C to 5 Rh; C to 2 Rh (×3)"}}, "at_the_top": {"bonds_to_the_slab_Å": {"C1–Rh(s)": [1.97, 1.97, 2.05, 2.05, 2.15], "C2–Rh(s)": [2.16, 2.16], "C4–Rh(s)": [2.17, 2.17], "C5–Rh(s)": [2.05, 2.05]}, "own_bonds_Å": {"C1–C2": 1.89, "C2–H3": 1.09, "C2–C4": 1.36, "C4–C5": 1.39, "C5–H6": 1.1}, "bader_charge_e": -0.77, "bader_charges_e": {"C1": -0.47, "C2": -0.12, "H3": 0.13, "C4": -0.26, "C5": -0.15, "H6": 0.09}, "work_function_eV": {"clean": 5.37, "with_it": 4.92}, "d_band_centre_of_the_bonded_atoms_when_clean_eV": -1.78, "largest_move_of_a_slab_atom_Å": 0.23, "wavenumbers_cm-1": "313i 185 299 311 342 389 449 525 548 549 665 703 926 931 998 1557 3031 3131", "structure_Å": "C1 0.00 0.00 0.31; C2 0.00 -1.17 1.79; H3 0.00 -0.58 2.71; C4 0.00 -2.49 1.48; C5 0.00 -3.87 1.57; H6 0.00 -4.44 2.51; Rh(s) 0.00 -0.09 -1.84; Rh(s) 1.42 1.35 0.10; Rh(s) 1.43 -1.46 0.21; Rh(s) -1.42 1.35 0.10; Rh(s) -1.43 -1.46 0.21; Rh(s) 1.36 -4.19 0.07; Rh(s) -1.36 -4.19 0.07"}}, "run_times": ["a search for a fragment's poses with the learned potential PET-MAD (86 atoms): 425 s on 16 vCPUs (AMD EPYC).", "a search for a step's saddles with the learned potential PET-MAD (86 atoms): 634 s on 16 vCPUs (AMD EPYC).", "rev-vdW-DF2 search for a saddle and its ends in our DFT code, with the learned potential PET-MAD choosing the steps (86 atoms): 621 s on 16 vCPUs (AMD EPYC).", "rev-vdW-DF2 relaxation of a slab in our DFT code (80 atoms): 67 s on 16 vCPUs (Intel Xeon).", "rev-vdW-DF2 single point on a slab in our DFT code, with a search for lower electronic states, 3 runs (80 to 86 atoms): 26 to 531 s each on 16 vCPUs (AMD EPYC).", "r²SCAN+rVV10 single point on a slab in our DFT code, with a search for lower electronic states, 2 runs (80 to 86 atoms): 309 to 321 s each on 16 vCPUs (Intel Xeon).", "optB88-vdW single point on a slab in our DFT code, with a search for lower electronic states, 2 runs (80 to 86 atoms): 65 to 98 s each on 16 vCPUs (AMD EPYC, Intel Xeon).", "RPBE single point on a slab in our DFT code, with a search for lower electronic states, 2 runs (80 to 86 atoms): 41 to 92 s each on 16 vCPUs (Intel Xeon).", "searches for saddles and their ends with a learned potential, and not DFT (86 atoms): 30 s on one shared H100.", "rev-vdW-DF2 force constants of an adsorbate by finite differences in our DFT code (86 atoms): 1,222 s on 16 vCPUs (AMD EPYC)."]}